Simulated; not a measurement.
{"formula": "KNa2ThF8", "space_group": "I-4m2", "property": "Bader charges", "method": {"name": "r²SCAN, with Bader's analysis of the density", "program": "our DFT code", "known_error": "In our tests on over 100 crystals, our DFT code's and VASP's mean charges of an element differed by 0.01 e in the median, and by about 0.3 e at most, in perchlorates, where our DFT code's match a calculation with all the electrons."}, "notes": ["A Bader charge is not an oxidation state: in a salt it's usually smaller, and in an alloy it also counts how the atoms share the space.", "Our own script averages the atoms' charges, and gives any maximum of the density on a bond between two like atoms of a non-metal or metalloid to those atoms.", "Electrons between the atoms, as in an electride, count as an atom's unless the density has a maximum there.", "The values leave out spin–orbit coupling.", "The remaining notes are on the crystal's structure and ground state.", "r²SCAN can give a metal moments that are too large, or that the real one lacks, and can choose the wrong order."], "caution": "The crystal's structure or ground state is in some doubt; see the notes after the results.", "values": {"mean_charges_e": {"K": 0.89, "Na": 0.92, "Th": 3.01, "F": -0.72}, "mean_basin_volumes_Å3": {"K": 17.2, "Na": 8.7, "Th": 17.2, "F": 16.0}}, "structure": {"cell": {"a": 5.587, "c": 11.79}, "sites": [["K", "2a", 0, 0, 0], ["Na", "2b", 0, 0, 0.5], ["Na", "2c", 0, 0.5, 0.25], ["Th", "2d", 0, 0.5, 0.75], ["F", "16j", 0.2309, 0.2499, 0.6359]], "relaxed_in": "r²SCAN", "starting_structure": "a calculated one from the Alexandria database"}, "ground_state": {"method": "r²SCAN", "program": "our DFT code", "energy_above_hull_meV_per_atom": 91, "magnetic_order": "ferromagnetic", "kind_of_order_is_decided_in_this_method": false}, "notes_on_the_results": {"notes": ["The basins leave out 2% of the cell, where the density is under 0.001 electrons per bohr³.", "The remaining notes are on the crystal's structure and ground state.", "The magnetic order is undecided, since a rougher run with opposed spins, which are slight within the atomic spheres, ended near or below parallel spins and wasn't followed up.", "The ground state's Fermi level lies about 0.3 eV below a gap of about 7.5 eV, with 1 hole between them for every 12 atoms. The crystal's carriers and moments are those of holes in its anions' p bands. A functional without exact exchange spreads such holes too far, and so can a hybrid on the same symmetric structure. A real crystal would probably trap them, on single anions or in bonds between two, and not be a magnetic metal.", "Spin–orbit coupling takes the ground state's density of states at the Fermi level from 0.62 to 0.99 per eV per atom. So large a change may come from a sharp peak, and is then unreliable."]}, "run_times": {"this_property": ["Our DFT code, r²SCAN single point with Bader charges (12 atoms, 600 k-points, spin-polarised): 17 s on 16 vCPUs (AMD EPYC)."]}}